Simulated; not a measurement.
{"formula": "CsLiPtCl6", "space_group": "P312", "property": "spin–orbit splittings at the band edges", "method": {"name": "r²SCAN with spin–orbit coupling", "program": "dft", "known_error": "In our tests on 11 semiconductors with no atom heavier than tellurium, r²SCAN's split-off energies were typically 5% under the measured ones (in Carrier and Wei, arXiv:cond-mat/0403409), while its gaps are usually too narrow, and its spin splittings have had only one test against measurement (Sakano et al., arXiv:1205.3005)."}, "notes": ["The bands, and so the gap, were made self-consistent with spin–orbit coupling, with no atom moved.", "Coordinates of k are in the reciprocal axes of the conventional cell.", "The remaining notes are on the crystal's structure and ground state.", "In our tests on compounds of Rh, Ir, Pd, Pt or Au with oxygen or a halogen, the gap in r²SCAN+rVV10 was typically 30 to 50% narrower than HSE06's, which may itself be too wide.", "With spin–orbit coupling a gap in r²SCAN+rVV10 is usually too narrow, so it needn't be nearer the real one than the gap without."], "values": {"r²SCAN_gap_without_the_coupling_eV": 2.45, "r²SCAN_gap_with_the_coupling_eV": 2.3, "valence_top_at": "near k = (0.67, −0.33, 0.17)", "conduction_bottom_at": "K", "valence_spin_splitting_meV": 130, "conduction_spin_splitting_meV": 24}, "structure": {"cell": {"a": 6.278, "c": 7.789}, "sites": [["Cs", "1a", 0, 0, 0], ["Li", "1d", "1/3", "2/3", 0.5], ["Pt", "1f", "2/3", "1/3", 0.5], ["Cl", "6l", 0.3715, 0.0232, 0.6729]], "relaxed_in": "r²SCAN+rVV10", "starting_structure": "a calculated one from the Alexandria database"}, "ground_state": {"method": "r²SCAN+rVV10", "program": "dft", "energy_above_hull_meV_per_atom": 78, "magnetic_order": "none"}, "notes_on_the_results": {"notes": ["Without the coupling, neither edge is a threefold level that lies clear of the other bands, so no split-off energy is given.", "Spins at the valence edge: the band's two branches lie 129 meV apart, with their spins along [0 0 1]. The edge is a valley away from the k-points at which time reversal makes them meet, so it has no linear coefficient. Of such points the band comes nearest to the edge at M, 75 meV lower, near which its branches part by 2αk, with α of 0.28 eV Å roughly along [0 1 0] and 0.08 across it.", "Spins at the conduction edge: the band's two branches lie 24 meV apart, with their spins along [0 0 1]. The edge is a valley away from the k-points at which time reversal makes them meet, so it has no linear coefficient. Of such points the band comes nearest to the edge at L, 62 meV higher, near which its branches part by 2αk, with α of 0.17 eV Å along [0 3 −2] and next to nothing across it."]}, "run_times": {"this_property": ["r²SCAN single point, 2 runs (9 atoms): 4 s (48 k-points) and 13 s (180 k-points) on 4 vCPUs.", "r²SCAN single point with band energies, 3 runs (9 atoms, 48 k-points): from 4 s (bands at 7 k-points) to 8 s (bands at 14 k-points) on 4 vCPUs, summing to 19 s.", "r²SCAN+SOC single point with band energies (9 atoms, 48 k-points, with a search for the band edges over many further k-points): 22 s on 16 vCPUs (Intel Xeon).", "Together these used 8.3 vCPU-minutes."]}}